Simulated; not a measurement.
{"formula": "SmBS3", "space_group": "Pna2_1", "property": "infrared spectrum", "method": {"name": "r²SCAN, from the harmonic vibrations at Γ and the Born charges", "program": "our DFT code", "known_error": "In our tests of r²SCAN on 200 measured infrared and Raman lines of 41 crystals, half of the frequencies were within 1.6% and nine in ten within 7%, soft ones worst, but no intensity was compared with a measurement; none of those tests used our PAW files with 4f in the core."}, "notes": ["By symmetry, the optical modes are 15A2, seen in Raman spectra alone; and 14A1 + 14B1 + 14B2, seen in both Raman and infrared spectra.", "Only a few kinds of bond are examined in naming a mode's motion, so it may also stretch others.", "The lines are at their harmonic, transverse frequencies. Stability away from Γ wasn't calculated. Intensities are areas, averaged over directions and for a mole of the formula as it's written. A relative one has the largest as 100, and is null where symmetry forbids the line. Brackets give the direction of the field that is absorbed. Only the main shares of the kinetic energy are given.", "The remaining notes are on the crystal's structure and ground state.", "Sm is calculated as trivalent, with its 4f electrons held in the core, so their moment and levels are left out. Its PAW file is pslibrary's, regenerated with an added f projector that was set by agreement with VASP.", "Sm's empty 4f level may really lie below the conduction band, and narrow the gap.", "The gap in r²SCAN is usually too narrow, unless a real 4f level lies inside it."], "caution": "Some of these results are doubtful; see the notes after them.", "values": {"infrared_active_lines": 42, "strongest_line_cm-1": 809, "its_intensity_km_per_mol": 558, "total_intensity_km_per_mol": 2620, "highest_polar_longitudinal_frequency_cm-1": 897, "lines": [{"frequency_cm-1": 72, "symmetry": "A2", "relative_intensity": null, "raman_active": true, "kinetic_energy": "Sm 94%"}, {"frequency_cm-1": 74, "symmetry": "A1 (∥ c)", "relative_intensity": 0, "raman_active": true, "kinetic_energy": "Sm 94%"}, {"frequency_cm-1": 79, "symmetry": "B2 (∥ b)", "relative_intensity": 0, "raman_active": true, "kinetic_energy": "Sm 81%, S 17%"}, {"frequency_cm-1": 84, "symmetry": "A1 (∥ c)", "relative_intensity": 0, "raman_active": true, "kinetic_energy": "Sm 88%"}, {"frequency_cm-1": 90, "symmetry": "A2", "relative_intensity": null, "raman_active": true, "kinetic_energy": "Sm 81%, S 18%"}, {"frequency_cm-1": 91, "symmetry": "B2 (∥ b)", "relative_intensity": 16, "raman_active": true, "kinetic_energy": "Sm 59%, S 39%"}, {"frequency_cm-1": 95, "symmetry": "B1 (∥ a)", "relative_intensity": 2, "raman_active": true, "kinetic_energy": "Sm 89%"}, {"frequency_cm-1": 105, "symmetry": "A2", "relative_intensity": null, "raman_active": true, "kinetic_energy": "Sm 86%"}, {"frequency_cm-1": 124, "symmetry": "B1 (∥ a)", "relative_intensity": 0, "raman_active": true, "kinetic_energy": "Sm 82%, S 17%"}, {"frequency_cm-1": 125, "symmetry": "B2 (∥ b)", "relative_intensity": 6, "raman_active": true, "kinetic_energy": "Sm 61%, S 36%"}, {"frequency_cm-1": 125, "symmetry": "A1 (∥ c)", "relative_intensity": 1, "raman_active": true, "kinetic_energy": "S 87%", "motion": "shifts BS₃ groups"}, {"frequency_cm-1": 133, "symmetry": "B1 (∥ a)", "relative_intensity": 20, "raman_active": true, "kinetic_energy": "S 70%, Sm 24%", "motion": "shifts BS₃ groups"}, {"frequency_cm-1": 134, "symmetry": "A2", "relative_intensity": null, "raman_active": true, "kinetic_energy": "S 81%", "motion": "shifts BS₃ groups"}, {"frequency_cm-1": 141, "symmetry": "A1 (∥ c)", "relative_intensity": 19, "raman_active": true, "kinetic_energy": "S 67%, Sm 25%", "motion": "shifts BS₃ groups"}, {"frequency_cm-1": 143, "symmetry": "B2 (∥ b)", "relative_intensity": 5, "raman_active": true, "kinetic_energy": "S 75%, Sm 18%"}, {"frequency_cm-1": 151, "symmetry": "B1 (∥ a)", "relative_intensity": 12, "raman_active": true, "kinetic_energy": "S 64%, Sm 26%", "motion": "shifts BS₃ groups"}, {"frequency_cm-1": 155, "symmetry": "A1 (∥ c)", "relative_intensity": 6, "raman_active": true, "kinetic_energy": "S 79%", "motion": "shifts BS₃ groups"}, {"frequency_cm-1": 158, "symmetry": "B1 (∥ a)", "relative_intensity": 0, "raman_active": true, "kinetic_energy": "S 91%", "motion": "turns BS₃ groups"}, {"frequency_cm-1": 164, "symmetry": "A2", "relative_intensity": null, "raman_active": true, "kinetic_energy": "S 91%", "motion": "turns BS₃ groups"}, {"frequency_cm-1": 168, "symmetry": "B2 (∥ b)", "relative_intensity": 2, "raman_active": true, "kinetic_energy": "S 87%", "motion": "shifts BS₃ groups"}, {"frequency_cm-1": 169, "symmetry": "A2", "relative_intensity": null, "raman_active": true, "kinetic_energy": "S 86%", "motion": "shifts BS₃ groups"}, {"frequency_cm-1": 176, "symmetry": "A2", "relative_intensity": null, "raman_active": true, "kinetic_energy": "S 88%", "motion": "turns BS₃ groups"}, {"frequency_cm-1": 181, "symmetry": "B2 (∥ b)", "relative_intensity": 17, "raman_active": true, "kinetic_energy": "S 85%", "motion": "turns BS₃ groups"}, {"frequency_cm-1": 187, "symmetry": "B1 (∥ a)", "relative_intensity": 2, "raman_active": true, "kinetic_energy": "S 88%", "motion": "shifts BS₃ groups"}, {"frequency_cm-1": 187, "symmetry": "A1 (∥ c)", "relative_intensity": 0, "raman_active": true, "kinetic_energy": "S 97%", "motion": "turns BS₃ groups"}, {"frequency_cm-1": 188, "symmetry": "A2", "relative_intensity": null, "raman_active": true, "kinetic_energy": "S 91%", "motion": "turns BS₃ groups"}, {"frequency_cm-1": 189, "symmetry": "A1 (∥ c)", "relative_intensity": 5, "raman_active": true, "kinetic_energy": "S 95%", "motion": "turns BS₃ groups"}, {"frequency_cm-1": 206, "symmetry": "B1 (∥ a)", "relative_intensity": 4, "raman_active": true, "kinetic_energy": "S 93%", "motion": "turns BS₃ groups"}, {"frequency_cm-1": 212, "symmetry": "B2 (∥ b)", "relative_intensity": 0, "raman_active": true, "kinetic_energy": "S 94%", "motion": "turns BS₃ groups"}, {"frequency_cm-1": 215, "symmetry": "A2", "relative_intensity": null, "raman_active": true, "kinetic_energy": "S 89%", "motion": "stretches Sm–S"}, {"frequency_cm-1": 215, "symmetry": "A1 (∥ c)", "relative_intensity": 15, "raman_active": true, "kinetic_energy": "S 87%", "motion": "turns BS₃ groups"}, {"frequency_cm-1": 229, "symmetry": "B2 (∥ b)", "relative_intensity": 0, "raman_active": true, "kinetic_energy": "S 95%", "motion": "turns BS₃ groups"}, {"frequency_cm-1": 235, "symmetry": "B1 (∥ a)", "relative_intensity": 0, "raman_active": true, "kinetic_energy": "S 94%", "motion": "turns BS₃ groups"}, {"frequency_cm-1": 275, "symmetry": "A2", "relative_intensity": null, "raman_active": true, "kinetic_energy": "S 95%", "motion": "bends BS₃ groups"}, {"frequency_cm-1": 278, "symmetry": "B2 (∥ b)", "relative_intensity": 16, "raman_active": true, "kinetic_energy": "S 94%", "motion": "bends BS₃ groups"}, {"frequency_cm-1": 283, "symmetry": "B1 (∥ a)", "relative_intensity": 0, "raman_active": true, "kinetic_energy": "S 94%", "motion": "bends BS₃ groups"}, {"frequency_cm-1": 287, "symmetry": "A1 (∥ c)", "relative_intensity": 3, "raman_active": true, "kinetic_energy": "S 94%", "motion": "bends BS₃ groups"}, {"frequency_cm-1": 306, "symmetry": "A1 (∥ c)", "relative_intensity": 8, "raman_active": true, "kinetic_energy": "S 95%", "motion": "bends BS₃ groups"}, {"frequency_cm-1": 310, "symmetry": "B1 (∥ a)", "relative_intensity": 3, "raman_active": true, "kinetic_energy": "S 97%", "motion": "bends BS₃ groups"}, {"frequency_cm-1": 317, "symmetry": "B2 (∥ b)", "relative_intensity": 0, "raman_active": true, "kinetic_energy": "S 95%", "motion": "bends BS₃ groups"}, {"frequency_cm-1": 334, "symmetry": "A2", "relative_intensity": null, "raman_active": true, "kinetic_energy": "S 97%", "motion": "bends BS₃ groups"}, {"frequency_cm-1": 424, "symmetry": "B2 (∥ b)", "relative_intensity": 0, "raman_active": true, "kinetic_energy": "B 76%, S 24%", "motion": "bends BS₃ groups"}, {"frequency_cm-1": 428, "symmetry": "A2", "relative_intensity": null, "raman_active": true, "kinetic_energy": "B 68%, S 32%", "motion": "bends BS₃ groups"}, {"frequency_cm-1": 429, "symmetry": "A1 (∥ c)", "relative_intensity": 2, "raman_active": true, "kinetic_energy": "B 65%, S 35%", "motion": "bends BS₃ groups"}, {"frequency_cm-1": 429, "symmetry": "B1 (∥ a)", "relative_intensity": 7, "raman_active": true, "kinetic_energy": "B 70%, S 30%", "motion": "bends BS₃ groups"}, {"frequency_cm-1": 457, "symmetry": "A2", "relative_intensity": null, "raman_active": true, "kinetic_energy": "S 82%, B 18%", "motion": "stretches B–S symmetrically"}, {"frequency_cm-1": 458, "symmetry": "B1 (∥ a)", "relative_intensity": 0, "raman_active": true, "kinetic_energy": "S 85%, B 15%", "motion": "stretches B–S symmetrically"}, {"frequency_cm-1": 462, "symmetry": "A1 (∥ c)", "relative_intensity": 0, "raman_active": true, "kinetic_energy": "S 79%, B 21%", "motion": "stretches B–S symmetrically"}, {"frequency_cm-1": 462, "symmetry": "B2 (∥ b)", "relative_intensity": 0, "raman_active": true, "kinetic_energy": "S 91%", "motion": "stretches B–S symmetrically"}, {"frequency_cm-1": 809, "symmetry": "B2 (∥ b)", "relative_intensity": 100, "raman_active": true, "kinetic_energy": "B 84%, S 16%", "motion": "stretches B–S antisymmetrically"}, {"frequency_cm-1": 812, "symmetry": "A1 (∥ c)", "relative_intensity": 25, "raman_active": true, "kinetic_energy": "B 85%, S 15%", "motion": "stretches B–S antisymmetrically"}, {"frequency_cm-1": 820, "symmetry": "A2", "relative_intensity": null, "raman_active": true, "kinetic_energy": "B 84%, S 16%", "motion": "stretches B–S antisymmetrically"}, {"frequency_cm-1": 821, "symmetry": "B1 (∥ a)", "relative_intensity": 27, "raman_active": true, "kinetic_energy": "B 84%, S 16%", "motion": "stretches B–S antisymmetrically"}, {"frequency_cm-1": 859, "symmetry": "A1 (∥ c)", "relative_intensity": 85, "raman_active": true, "kinetic_energy": "B 85%, S 15%", "motion": "stretches B–S antisymmetrically"}, {"frequency_cm-1": 871, "symmetry": "A2", "relative_intensity": null, "raman_active": true, "kinetic_energy": "B 84%, S 16%", "motion": "stretches B–S antisymmetrically"}, {"frequency_cm-1": 879, "symmetry": "B1 (∥ a)", "relative_intensity": 57, "raman_active": true, "kinetic_energy": "B 84%, S 16%", "motion": "stretches B–S antisymmetrically"}, {"frequency_cm-1": 880, "symmetry": "B2 (∥ b)", "relative_intensity": 0, "raman_active": true, "kinetic_energy": "B 85%", "motion": "stretches B–S antisymmetrically"}]}, "structure": {"cell": {"a": 7.389, "b": 6.078, "c": 8.854}, "sites": [["Sm", "4a", 0.1177, 0.0619, 0], ["B", "4a", 0.1435, 0.5998, 0.1697], ["S", "4a", 0.0043, 0.3867, 0.5082], ["S", "4a", 0.1741, 0.8318, 0.2976], ["S", "4a", 0.2061, 0.8655, 0.6988]], "relaxed_in": "r²SCAN", "starting_structure": "a measured one from the Crystallography Open Database"}, "ground_state": {"method": "r²SCAN", "program": "our DFT code", "energy_above_hull_meV_per_atom": 0, "magnetic_order_without_4f_moments": "none"}, "notes_on_the_results": {"notes": ["The second strongest line, at 859 cm⁻¹, is 85% as strong as the strongest, so a small error could make them change places.", "The Born charges, as means over directions and each element's atoms, are 4.04 for Sm, 1.70 for B and −1.92 for S. A line's dipole needn't follow from the mean Born charges, since their principal values run from 0.06 to 2.54 for B and from −2.84 to −0.96 for S."]}, "run_times": {"this_property": ["Our DFT code, r²SCAN DFPT Γ-point phonons, permittivity and Born charges with their ground state (20 atoms, 54 k-points, 96-point k-mesh for the field's response in a reduced basis): 15 min on 16 vCPUs (AMD EPYC)."]}}